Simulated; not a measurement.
{"formula": "SnO2", "space_group": "Pbcn", "property": "point defect", "of": {"defect": "Sb on Sn's site"}, "method": {"name": "HSE06 supercell at one k-point, with the atoms held where r²SCAN left them after a search in PBEsol, and corrected for its size", "program": "VASP 6.6.1, with our DFT code for the band gap and the permittivities, and pydefect 0.10.1 for the correction"}, "notes": ["Charges from +1 to −1 were calculated, in a supercell of 96 atoms whose images lie 11.1 Å apart. There, at one mean-value k-point, away from Γ, VASP relaxed ten defect structures with PBEsol, and then, with r²SCAN, the best at each charge that the defect held. A relaxation stops, often at its first step in the second functional, once it is predicted to gain under 4 meV more in the first or 8 meV in the second, and that gain is counted. One that runs out of steps may have up to 50 meV left. The size correction (after Kumagai and Oba) uses a static permittivity of 11.4 to 12.0 by axis.", "Only the nearest neighbours are listed, so longer bonds may be left out.", "The remaining notes are on the crystal's structure and ground state.", "The gap of an oxide of Zn, Cd, In or tetravalent Sn in r²SCAN is often half the real one."], "caution": "Some of these results are doubtful; see the notes after them.", "structure": {"cell": {"a": 4.731, "b": 5.745, "c": 5.239}, "sites": [["Sn", "4c", 0, 0.1651, 0.25], ["O", "8d", 0.2298, 0.1077, 0.5789]], "relaxed_in": "r²SCAN", "starting_structure": "a calculated one from the Open Quantum Materials Database"}, "values": {"host_band_gap_eV": 3.13, "stable_charges": [1, 0], "transition_levels": [{"charges": "+1/0", "above_valence_band_eV": 3.11, "below_conduction_band_eV": 0.02, "kind": "shallow donor"}]}, "measured": ["Measured on SnO2 (P42/mnm): defect level below the conduction band 30 meV (for Sb, donor, Sb on Sn site, approximate).", "Measured on SnO2 (P42/mnm): defect level below the conduction band 35 meV (for Sb, donor).", "Measured on SnO2 (rutile, P42/mnm): defect level below the conduction band 0.034 eV (for Sb, donor, donor density 9.2e15 cm-3).", "Measured on SnO2 (P42/mnm): defect level below the conduction band 30 meV, or 0.03 eV (for Sb, donor, Sb on Sn site, approximate)."], "ground_state": {"method": "r²SCAN", "program": "our DFT code", "energy_above_hull_meV_per_atom": 17, "magnetic_order": "none"}, "notes_on_the_results": {"notes": ["VASP then ran HSE06 on two of the defect's structures and on the perfect cell, with the atoms held. Those are the states that were stable in r²SCAN or might become so, and the hybrid hasn't tested any other charge. The valence-band top is the perfect cell's highest level, moved by r²SCAN's step from its k-point to the true top, and the gap of 3.1 eV is HSE06's by our DFT code. These values leave out spin–orbit coupling, which hardly changes the ground state's gap.", "As the Fermi level rises through the gap, the defect's charge goes from +1 to 0. (+1/0) is shallow: no deeper state of its electron was found, and a hydrogen-like model with a calculated band mass of 0.21 free-electron masses binds it by roughly 0.022 eV. No negative state was found to be stable in the gap.", "Counting from the valence-band top, the study from r²SCAN's energies, in the same gap, has (+1/0) shallow, about 0.022 eV from the conduction-band bottom by a hydrogen-like model.", "At a charge of +1, it has 6 O at 1.97 to 2.03 Å, where Sn had 6 O at 2.04 to 2.11 Å.", "In HSE06 some of the charge is in a band at a charge of 0, so that state is left out.", "At a charge of −1 the extra electrons spread widely from each of the search's usual starting structures that settled in PBEsol, whose conduction band lies too low. So four distorted starting structures were relaxed again at a k-point where that band lies 1.23 eV higher. None gave a settled structure with those electrons localised in the gap. A DX centre isn't ruled out.", "These further numbers aren't settled. A state at a charge of 0 isn't counted, since some of the charge is in a band. If it is counted, then by HSE06's own states, at +1 and 0, (+1/0) lies 0.42 eV inside the conduction band. The energy of so spread an electron depends on the cell. At its one k-point, the perfect crystal's lowest empty level lies 0.79 eV above the conduction-band bottom, and the electron gains up to 0.11 eV by exchange with itself.", "A shallow level's depth isn't the hybrid's own, since the model takes its mass and permittivity from the study in r²SCAN. HSE06 often makes so wide a gap too narrow, by a few tenths of an eV or, in the widest, by over 2 eV, so levels may lie further from one edge or both than is given, and one just inside the true gap may be missed.", "The remaining notes are on the crystal's structure and ground state.", "The crystal lies 17 meV per atom above another structure of this formula, one from the Materials Project in space group P4_2/mnm."], "on_the_method": {"known_error": "Twenty donors' levels were 0.13 eV from measured ones on average, but the eight deeper than 0.1 eV were 0.3 off and the worst 1.2."}}, "run_times": {"this_property": ["Our DFT code, r²SCAN single point (12 atoms, 72 k-points): 7 s on 4 vCPUs (Intel Xeon Platinum 8488C).", "Our DFT code, HSE06 single point with band energies (12 atoms, 64 k-points, bands at 2 k-points): 21 s on 16 vCPUs (Intel Xeon 6975P-C).", "Our DFT code, r²SCAN single point with band energies (12 atoms, 128 k-points, bands at 4 k-points): 5 s on 4 vCPUs (AMD EPYC).", "Our DFT code, r²SCAN DFPT Γ-point phonons, permittivity and Born charges with their ground state (12 atoms, 120 k-points, further k-points of its own for the field's response): 2.6 min on 4 vCPUs (Intel Xeon 6975P-C).", "pydefect, finite-size charge corrections, 11 runs: 2 to 3 s each on 4 vCPUs, summing to 27 s.", "Its runs, timed or not, include those on the perfect crystal, and the semilocal search for the defect's structures."]}}